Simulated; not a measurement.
{"formula": "Y2Si2O7", "space_group": "C2/m", "property": "point defect", "of": {"defect": "interstitial H"}, "method": {"name": "r²SCAN supercell at one k-point, searched from several starting structures in PBEsol, corrected for its size, and set against HSE06's band edges", "program": "VASP 6.6.1, with our DFT code for the band edges and the permittivity, and pydefect 0.10.1 for the correction", "known_error": "Hydrogen's levels were 0.07 eV from measured ones on average in eight semiconductors, though in wide gaps it came out deep where a shallow state is also seen; formation energies were 0.5 eV off for Schottky and Frenkel pairs, nearly all in halides, and a like calculation of neutral oxygen vacancies was 0.8 eV off."}, "notes": ["Charges from +1 to −1 were calculated, in a supercell of 66 atoms whose images lie 9.5 Å apart. There, at one mean-value k-point, away from Γ, VASP relaxed eleven defect structures with PBEsol, and then, with r²SCAN, the best at each charge that the defect held. A relaxation stops, often at its first step in the second functional, once it is predicted to gain under 4 meV more in the first or 8 meV in the second, and that gain is counted. One that runs out of steps may have up to 50 meV left. The size correction (after Kumagai and Oba) uses a static permittivity of 8.1 to 9.4 by axis.", "Only its likeliest places were calculated, so a lower one may have been missed. Only the nearest neighbours are listed, so longer bonds may be left out. HSE06 often makes so wide a gap too narrow, by a few tenths of an eV or, in the widest, by over 2 eV, so levels may lie further from one edge or both than is given, and one just inside the true gap may be missed. The edges' error also passes into the formation energies of charged states, and of those with a shallow or localised carrier.", "The remaining notes are on the crystal's structure and ground state.", "The gap in r²SCAN is typically 20 to 30% too narrow, by our tests."], "values": {"host_band_gap_eV": 6.59, "stable_charges": [1, -1], "transition_levels": [{"charges": "+1/-1", "above_valence_band_eV": 4.22, "below_conduction_band_eV": 2.38}], "formation_energy_with_fermi_level_at_valence_band_top_eV": {"+1": -2.08, "-1": 6.35}, "formation_energy_with_fermi_level_in_mid_gap_eV": 1.21, "growth_for_these_energies": {"favours_the_defect": "most", "chemical_potentials_from_elements_at_0_K_eV": {"H": -0.71}, "in_equilibrium_with": ["H₂ gas at 1000 K and 1 bar"]}}, "structure": {"cell": {"a": 6.884, "b": 8.992, "c": 4.732, "beta": 101.8}, "sites": [["Y", "4g", 0, 0.3065, 0], ["Si", "4i", 0.2179, 0, 0.4128], ["O", "2c", 0, 0, 0.5], ["O", "4i", 0.3798, 0, 0.7144], ["O", "8j", 0.2357, 0.1489, 0.2224]], "relaxed_in": "r²SCAN", "starting_structure": "a measured one from the Crystallography Open Database"}, "ground_state": {"method": "r²SCAN", "program": "our DFT code", "energy_above_hull_meV_per_atom": 0, "magnetic_order": "none"}, "notes_on_the_results": {"notes": ["Aligned by the mean electrostatic potential, HSE06's valence-band top lies 0.82 eV below r²SCAN's, and its conduction-band bottom 0.33 eV above r²SCAN's, whose gap is 5.44 eV with the supercell's settings. Unless it is said below, a deep level stays put while those edges move, so its depth changes by that edge's shift.", "The level (+1/−1) takes more than one electron at once (negative U), and there the charge 0 lies 1.02 eV higher.", "At a charge of +1, it has 1 O at 1.07 Å. At a charge of −1, it has 2 Y at 2.18 Å and 5 O at 2.50 to 2.57 Å.", "With the Fermi level at the valence-band top, the formation energy is 3.15 eV at a charge of 0. By these runs that charge is never stable.", "H₂ is taken as no richer than at 1000 K and 1 bar, and all else is at 0 K. Steam and hydrogen's other gaseous compounds are counted only as solids at 0 K, so in a crystal that hydrogen reduces easily the true formation energy is higher. With the Fermi level less than 2.08 eV above the valence-band top, or less than 0.24 eV below the conduction-band bottom, its energy is below zero, so it would form until it had pushed the Fermi level back."]}, "run_times": {"this_property": ["Our DFT code, r²SCAN single point (11 atoms, 75 k-points): 4 s on 4 vCPUs (AMD EPYC).", "Our DFT code, HSE06 single point with band energies (11 atoms, 36 k-points, bands at 2 k-points): 18 s on 16 vCPUs (AMD EPYC).", "Our DFT code, r²SCAN single point with band energies (11 atoms, 150 k-points, bands at 4 k-points): 4 s on 4 vCPUs (AMD EPYC).", "Our DFT code, r²SCAN DFPT Γ-point phonons, permittivity and Born charges with their ground state (11 atoms, 75 k-points, 75-point k-mesh for the density and further k-points of its own for the field's response): 20 s on 16 vCPUs (AMD EPYC).", "pydefect, finite-size charge corrections, 11 runs: 2 to 3 s each on 4 vCPUs (AMD EPYC), summing to 28 s.", "Its runs, timed or not, include those on the perfect crystal, and any on an element, but not those behind its hull of competing phases."]}}